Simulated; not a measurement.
{"material": "amorphous Sc₀.₇Sn₀.₃O₁.₆₅ on Si", "family": "amorphous insulators on silicon, germanium and other cubic channels", "design": {"channel": "Si", "host": "Sc", "guest": "Sn", "share": 0.3, "nitrogen": 0}, "what": "one periodic stack of amorphous Sc₀.₇Sn₀.₃O₁.₆₅ and Si(001), with two interfaces", "formula": "Sc30Sn13O87Si88", "method": "A stack is periodic, with two abrupt interfaces on Si(001), and has no native oxide, interlayer, hydrogen or fixed charge. The insulator has just enough extra anions to take the electrons of the faces' cut bonds. The insulator was melted and quenched between the faces by the learned potential PET-MAD, with every mass set to 25 u, under restraints that keep the channel whole, its back bonds free of anions, the anions apart and the film unpolarised. Then r²SCAN relaxed it for up to about eight steps at one k-point, with the channel's inner planes held, and lined up the two sides by the potentials at their atoms. The insulator's edges are medians over 6 cells of the glass alone, which PET-MAD quenched and r²SCAN relaxed. They are from PBE0 with 1/ε∞ of exact exchange, in one snapshot of PET-MAD's zero-point and 300 K vibrations. The channel's edges are HSE06's at r²SCAN's lattice, with the valence edge raised as spin–orbit coupling raises r²SCAN's. The code is our DFT code, but for the channel's lattice and spin–orbit shift and the glass's ε∞, which are VASP's.", "check_against_measurements": {"summary": "This method failed its check, against internal photoemission from one group on 12 channels and photoemission from seven groups on silicon. Between channels, a change in the insulator's conduction edge over the channel's valence edge was 0.68 eV off (root mean square), where 0.5 was allowed and predicting no change gives 0.70. A change of insulator was 0.69 eV off for electrons, against 0.64, and 0.87 for holes, against 0.92. Without silica, both were about twice as far off as predicting no change. Against internal photoemission, the conduction edges of insulators other than silica lay 0.5 eV too low on silicon, on average, and 0.5 eV too high on germanium. Barriers for holes were 0.7 eV too high on average, and Al₂O₃'s and HfO₂'s on silicon 0.9 to 2.3 eV too high. Nine of the alloy channels weren't compared, SiGe among them. The channel's gap, which the barrier for electrons subtracts, is unchecked, as are the density, the permittivity and the bonds.", "properties": {}}, "caveats": ["The potential feels no long-range field, and it sets where the ions near the interface end up, and so the interface's dipole. Melting eight pairs again in r²SCAN moved their mean barriers by up to 0.7 eV, and the standard errors leave that out.", "A stack has a gap if r²SCAN gives it over 0.3 eV at its one k-point. The others are averaged in, and the mean is unsound if they are the majority.", "By our own rule, a cell is partly crystallised if its cations' strongest Bragg peak is over half a perfect crystal's. Glassy ones have 0.15 to 0.4 of it, and some lie between.", "The hybrid's gaps of these glasses can miss those of real films by about 2 eV either way. Silica's is 9.9 eV against a measured 8.9 (Afanas'ev and Stesmans, 2000)."], "against_photoemission": "This very pair wasn't compared. In the check's Sc₂O₃ on Si, the insulator's conduction edge over the channel's valence edge is 0.33 eV below one group's measured value, and the barrier for holes is 0.51 eV above what follows from that group's gap of the insulator. This design may miss by another amount.", "this_stack": {"electron_barrier_ev": null, "hole_barrier_ev": null, "r2scan_gap_at_one_k_point_ev": 0.122}, "mean_of_all_stacks": {"electron_barrier_ev": null, "hole_barrier_ev": null, "percent_with_a_gap": 30.0}, "partly_crystallised": false, "strongest_bragg_peak_of_the_cations": 0.285, "mean_atom_of_the_channel_faces": {"bonds_to_insulator_anions": 2.188, "bonds_to_insulator_cations": 0.0, "bonds_along_the_face": 0.0, "share_with_under_four_bonds": 0.0}, "largest_force_left_ev_angstrom": 0.141, "quench_ps": 14.7, "structure_from_learned_potential": {"lattice_angstrom": [[10.88, 0.0, 0.0], [0.0, 10.88, 0.0], [0.0, 0.0, 30.088]], "sites_fractional": [["Si", 0.0136, 0.0283, 0.4564], ["Si", 0.2222, 0.2344, 0.4468], ["Si", 0.9826, 0.473, 0.4558], ["Si", 0.2616, 0.7828, 0.4543], ["Si", 0.5012, 0.9568, 0.469], ["Si", 0.7606, 0.28, 0.4548], ["Si", 0.5258, 0.5152, 0.4515], ["Si", 0.7394, 0.7166, 0.4564], ["Si", 0.1161, 0.3769, 0.4052], ["Si", 0.3761, 0.1379, 0.4067], ["Si", 0.1211, 0.8853, 0.4083], ["Si", 0.3711, 0.6274, 0.4122], ["Si", 0.6325, 0.3837, 0.4035], ["Si", 0.8676, 0.1293, 0.4108], ["Si", 0.6285, 0.8671, 0.4132], ["Si", 0.881, 0.6196, 0.4091], ["Si", 0.9945, 0.2463, 0.3618], ["Si", 0.2535, 0.0008, 0.3623], ["Si", 0.0014, 0.7513, 0.3637], ["Si", 0.2501, 0.5025, 0.3637], ["Si", 0.5044, 0.2556, 0.361], ["Si", 0.747, 0.9988, 0.3653], ["Si", 0.4989, 0.7497, 0.3645], ["Si", 0.7571, 0.5057, 0.36], ["Si", 0.125, 0.125, 0.3164], ["Si", 0.375, 0.375, 0.3164], ["Si", 0.125, 0.625, 0.3164], ["Si", 0.375, 0.875, 0.3164], ["Si", 0.625, 0.125, 0.3164], ["Si", 0.875, 0.375, 0.3164], ["Si", 0.625, 0.625, 0.3164], ["Si", 0.875, 0.875, 0.3164], ["Si", 0.0, 0.0, 0.2712], ["Si", 0.25, 0.25, 0.2712], ["Si", 0.0, 0.5, 0.2712], ["Si", 0.25, 0.75, 0.2712], ["Si", 0.5, 0.0, 0.2712], ["Si", 0.75, 0.25, 0.2712], ["Si", 0.5, 0.5, 0.2712], ["Si", 0.75, 0.75, 0.2712], ["Si", 0.125, 0.375, 0.226], ["Si", 0.375, 0.125, 0.226], ["Si", 0.125, 0.875, 0.226], ["Si", 0.375, 0.625, 0.226], ["Si", 0.625, 0.375, 0.226], ["Si", 0.875, 0.125, 0.226], ["Si", 0.625, 0.875, 0.226], ["Si", 0.875, 0.625, 0.226], ["Si", 0.0, 0.25, 0.1808], ["Si", 0.25, 0.0, 0.1808], ["Si", 0.0, 0.75, 0.1808], ["Si", 0.25, 0.5, 0.1808], ["Si", 0.5, 0.25, 0.1808], ["Si", 0.75, 0.0, 0.1808], ["Si", 0.5, 0.75, 0.1808], ["Si", 0.75, 0.5, 0.1808], ["Si", 0.125, 0.125, 0.1356], ["Si", 0.375, 0.375, 0.1356], ["Si", 0.125, 0.625, 0.1356], ["Si", 0.375, 0.875, 0.1356], ["Si", 0.625, 0.125, 0.1356], ["Si", 0.875, 0.375, 0.1356], ["Si", 0.625, 0.625, 0.1356], ["Si", 0.875, 0.875, 0.1356], ["Si", 0.0072, 0.9923, 0.0894], ["Si", 0.2499, 0.2496, 0.0899], ["Si", 0.0041, 0.4959, 0.0903], ["Si", 0.2509, 0.7497, 0.0883], ["Si", 0.504, 0.9977, 0.0901], ["Si", 0.7494, 0.2505, 0.0895], ["Si", 0.5017, 0.5006, 0.0884], ["Si", 0.7519, 0.75, 0.0887], ["Si", 0.1198, 0.3639, 0.0442], ["Si", 0.3747, 0.123, 0.0457], ["Si", 0.1239, 0.8683, 0.0395], ["Si", 0.3824, 0.6297, 0.0422], ["Si", 0.6239, 0.375, 0.0416], ["Si", 0.8877, 0.1258, 0.0486], ["Si", 0.6391, 0.8859, 0.0438], ["Si", 0.8841, 0.6247, 0.0451], ["Si", 0.9594, 0.2547, 0.9838], ["Si", 0.266, 0.9874, 0.9977], ["Si", 0.0263, 0.7133, 0.9921], ["Si", 0.2382, 0.5059, 0.0016], ["Si", 0.5181, 0.2201, 0.9975], ["Si", 0.7643, 0.056, 0.9869], ["Si", 0.4891, 0.7887, 0.9986], ["Si", 0.778, 0.4832, 0.001], ["O", 0.4712, 0.5425, 0.9079], ["O", 0.7424, 0.9733, 0.9424], ["Sc", 0.3831, 0.0711, 0.9023], ["O", 0.2691, 0.8942, 0.625], ["Sc", 0.9546, 0.0338, 0.571], ["Sc", 0.1569, 0.3987, 0.9108], ["O", 0.7197, 0.5307, 0.8281], ["O", 0.4431, 0.3852, 0.8281], ["O", 0.2796, 0.0449, 0.5546], ["O", 0.2249, 0.6601, 0.6592], ["Sc", 0.3536, 0.0649, 0.6227], ["Sc", 0.8639, 0.0606, 0.6976], ["O", 0.3033, 0.7057, 0.5719], ["Sc", 0.1172, 0.1219, 0.8962], ["Sn", 0.6273, 0.3703, 0.8165], ["O", 0.0689, 0.2251, 0.7085], ["Sc", 0.5664, 0.0165, 0.8038], ["Sn", 0.7879, 0.1354, 0.8861], ["O", 0.6325, 0.7145, 0.8726], ["Sc", 0.3211, 0.2202, 0.8198], ["O", 0.8574, 0.7523, 0.7606], ["Sn", 0.5976, 0.6008, 0.5736], ["Sn", 0.2269, 0.8692, 0.5559], ["O", 0.0879, 0.2531, 0.8367], ["Sn", 0.0328, 0.189, 0.7755], ["Sn", 0.5938, 0.2321, 0.7271], ["O", 0.4314, 0.5585, 0.7401], ["O", 0.6753, 0.2377, 0.4959], ["O", 0.4033, 0.8366, 0.6983], ["Sc", 0.5679, 0.9232, 0.6864], ["Sc", 0.3818, 0.7305, 0.6348], ["O", 0.7136, 0.9749, 0.8465], ["O", 0.9229, 0.7356, 0.6546], ["O", 0.2285, 0.4735, 0.8535], ["O", 0.2093, 0.1254, 0.7697], ["O", 0.0336, 0.6319, 0.5852], ["O", 0.5322, 0.3366, 0.6741], ["Sn", 0.5691, 0.5158, 0.697], ["Sc", 0.2555, 0.8619, 0.8332], ["O", 0.2853, 0.4404, 0.9559], ["O", 0.7694, 0.5414, 0.6844], ["O", 0.8718, 0.376, 0.4699], ["Sc", 0.8655, 0.3903, 0.7127], ["O", 0.7763, 0.2219, 0.7036], ["Sc", 0.9132, 0.9356, 0.8235], ["O", 0.7834, 0.6246, 0.5892], ["O", 0.4192, 0.2501, 0.7556], ["O", 0.6053, 0.7098, 0.7031], ["O", 0.2292, 0.0452, 0.9495], ["O", 0.3724, 0.9156, 0.7822], ["O", 0.0249, 0.6162, 0.8124], ["O", 0.2055, 0.4028, 0.7683], ["O", 0.133, 0.6062, 0.9856], ["O", 0.372, 0.8774, 0.4715], ["O", 0.5538, 0.774, 0.6005], ["Sn", 0.228, 0.2375, 0.5556], ["Sn", 0.7878, 0.7328, 0.6986], ["Sc", 0.0497, 0.2387, 0.6381], ["O", 0.1054, 0.8598, 0.7107], ["O", 0.637, 0.1298, 0.9952], ["O", 0.9719, 0.9899, 0.5053], ["Sn", 0.2642, 0.2501, 0.719], ["O", 0.2392, 0.6778, 0.762], ["Sc", 0.4491, 0.7473, 0.7602], ["O", 0.0609, 0.2586, 0.9432], ["O", 0.7561, 0.9142, 0.6871], ["O", 0.9456, 0.3867, 0.6509], ["O", 0.625, 0.6207, 0.4683], ["O", 0.0832, 0.8625, 0.8061], ["Sc", 0.3367, 0.5265, 0.8034], ["O", 0.6107, 0.8194, 0.7849], ["O", 0.1228, 0.1318, 0.4633], ["Sc", 0.4103, 0.7102, 0.8924], ["O", 0.6549, 0.2014, 0.793], ["O", 0.8746, 0.774, 0.8532], ["O", 0.1852, 0.7579, 0.501], ["O", 0.5547, 0.9741, 0.5181], ["Sc", 0.8895, 0.7592, 0.5606], ["O", 0.8815, 0.3815, 0.9855], ["Sn", 0.063, 0.4409, 0.8193], ["O", 0.9605, 0.0476, 0.8717], ["Sn", 0.7341, 0.7121, 0.8159], ["O", 0.4617, 0.098, 0.4525], ["O", 0.4571, 0.9056, 0.8864], ["O", 0.24, 0.2172, 0.6239], ["Sn", 0.0555, 0.7253, 0.7592], ["O", 0.9389, 0.3541, 0.7759], ["O", 0.862, 0.1539, 0.9588], ["Sc", 0.1022, 0.7918, 0.6473], ["O", 0.294, 0.2671, 0.4936], ["O", 0.5341, 0.0143, 0.629], ["O", 0.5753, 0.0478, 0.7335], ["O", 0.2385, 0.0309, 0.8597], ["O", 0.3206, 0.0898, 0.689], ["O", 0.9838, 0.7455, 0.9428], ["Sc", 0.4952, 0.2555, 0.5093], ["O", 0.4682, 0.2223, 0.9463], ["Sc", 0.0348, 0.684, 0.8813], ["Sc", 0.6341, 0.8725, 0.9029], ["O", 0.0633, 0.5171, 0.4972], ["O", 0.6572, 0.4104, 0.7477], ["O", 0.4756, 0.5514, 0.6375], ["O", 0.4623, 0.1279, 0.8444], ["O", 0.4841, 0.4293, 0.4923], ["O", 0.8062, 0.7504, 0.5023], ["O", 0.5397, 0.7558, 0.9498], ["O", 0.4277, 0.2471, 0.5721], ["O", 0.2193, 0.7446, 0.8838], ["Sc", 0.9144, 0.5583, 0.6294], ["O", 0.2737, 0.3948, 0.6784], ["O", 0.0121, 0.4937, 0.8857], ["O", 0.9512, 0.0843, 0.6399], ["O", 0.6258, 0.3638, 0.884], ["O", 0.0495, 0.2023, 0.5686], ["O", 0.0306, 0.5759, 0.7171], ["Sc", 0.6223, 0.9303, 0.5775], ["O", 0.2805, 0.2518, 0.8896], ["O", 0.246, 0.4233, 0.5735], ["O", 0.8039, 0.9222, 0.5768], ["O", 0.0532, 0.8754, 0.5816], ["O", 0.3772, 0.8877, 0.9875], ["O", 0.4053, 0.6891, 0.8254], ["Sc", 0.2147, 0.5469, 0.7116], ["Sc", 0.437, 0.366, 0.9015], ["Sc", 0.6535, 0.5444, 0.9001], ["O", 0.7271, 0.5501, 0.9579], ["Sc", 0.2696, 0.9498, 0.7275], ["O", 0.9194, 0.0498, 0.7654], ["Sc", 0.379, 0.3797, 0.6232], ["Sc", 0.1713, 0.5768, 0.547]]}, "structure_after_r2scan": {"lattice_angstrom": [[10.88, 0.0, 0.0], [0.0, 10.88, 0.0], [0.0, 0.0, 30.088]], "sites_fractional": [["Si", 0.0106, 0.0269, 0.4558], ["Si", 0.2173, 0.2327, 0.4463], ["Si", 0.9771, 0.4728, 0.4546], ["Si", 0.2576, 0.782, 0.4536], ["Si", 0.4957, 0.9561, 0.4683], ["Si", 0.7571, 0.2806, 0.4538], ["Si", 0.5214, 0.5145, 0.4496], ["Si", 0.7311, 0.7175, 0.4543], ["Si", 0.1127, 0.3768, 0.4052], ["Si", 0.3727, 0.1396, 0.4062], ["Si", 0.1183, 0.8848, 0.4081], ["Si", 0.3668, 0.6266, 0.4118], ["Si", 0.6301, 0.3839, 0.4027], ["Si", 0.8646, 0.1288, 0.4111], ["Si", 0.6232, 0.8686, 0.4122], ["Si", 0.8771, 0.6211, 0.4091], ["Si", 0.9929, 0.2443, 0.3617], ["Si", 0.2526, 0.0006, 0.3624], ["Si", 0.9999, 0.7503, 0.3632], ["Si", 0.2481, 0.5007, 0.3632], ["Si", 0.5035, 0.2543, 0.3607], ["Si", 0.7461, 0.9984, 0.3649], ["Si", 0.4964, 0.7485, 0.364], ["Si", 0.7565, 0.5052, 0.3596], ["Si", 0.125, 0.125, 0.3164], ["Si", 0.375, 0.375, 0.3164], ["Si", 0.125, 0.625, 0.3164], ["Si", 0.375, 0.875, 0.3164], ["Si", 0.625, 0.125, 0.3164], ["Si", 0.875, 0.375, 0.3164], ["Si", 0.625, 0.625, 0.3164], ["Si", 0.875, 0.875, 0.3164], ["Si", 0.0, 0.0, 0.2712], ["Si", 0.25, 0.25, 0.2712], ["Si", 0.0, 0.5, 0.2712], ["Si", 0.25, 0.75, 0.2712], ["Si", 0.5, 0.0, 0.2712], ["Si", 0.75, 0.25, 0.2712], ["Si", 0.5, 0.5, 0.2712], ["Si", 0.75, 0.75, 0.2712], ["Si", 0.125, 0.375, 0.226], ["Si", 0.375, 0.125, 0.226], ["Si", 0.125, 0.875, 0.226], ["Si", 0.375, 0.625, 0.226], ["Si", 0.625, 0.375, 0.226], ["Si", 0.875, 0.125, 0.226], ["Si", 0.625, 0.875, 0.226], ["Si", 0.875, 0.625, 0.226], ["Si", 0.0, 0.25, 0.1808], ["Si", 0.25, 0.0, 0.1808], ["Si", 0.0, 0.75, 0.1808], ["Si", 0.25, 0.5, 0.1808], ["Si", 0.5, 0.25, 0.1808], ["Si", 0.75, 0.0, 0.1808], ["Si", 0.5, 0.75, 0.1808], ["Si", 0.75, 0.5, 0.1808], ["Si", 0.125, 0.125, 0.1356], ["Si", 0.375, 0.375, 0.1356], ["Si", 0.125, 0.625, 0.1356], ["Si", 0.375, 0.875, 0.1356], ["Si", 0.625, 0.125, 0.1356], ["Si", 0.875, 0.375, 0.1356], ["Si", 0.625, 0.625, 0.1356], ["Si", 0.875, 0.875, 0.1356], ["Si", 0.0074, 0.992, 0.09], ["Si", 0.2488, 0.2486, 0.09], ["Si", 0.001, 0.4965, 0.0902], ["Si", 0.2499, 0.7502, 0.0883], ["Si", 0.5042, 0.0, 0.0896], ["Si", 0.7471, 0.2522, 0.0901], ["Si", 0.5011, 0.5008, 0.0886], ["Si", 0.7527, 0.7508, 0.0885], ["Si", 0.1176, 0.3636, 0.0448], ["Si", 0.3721, 0.123, 0.0455], ["Si", 0.1217, 0.8682, 0.0392], ["Si", 0.3811, 0.6293, 0.0424], ["Si", 0.6215, 0.3747, 0.0417], ["Si", 0.8826, 0.1237, 0.051], ["Si", 0.6392, 0.8865, 0.0432], ["Si", 0.8815, 0.6248, 0.0446], ["Si", 0.9577, 0.2538, 0.9854], ["Si", 0.2649, 0.9864, 0.9984], ["Si", 0.0244, 0.7127, 0.993], ["Si", 0.2361, 0.5072, 0.002], ["Si", 0.5162, 0.2187, 0.9983], ["Si", 0.7619, 0.0531, 0.9887], ["Si", 0.4865, 0.7876, 0.9987], ["Si", 0.7754, 0.482, 0.0016], ["O", 0.4658, 0.5449, 0.9073], ["O", 0.7345, 0.9794, 0.9413], ["Sc", 0.3784, 0.0717, 0.9028], ["O", 0.2591, 0.8896, 0.6251], ["Sc", 0.9473, 0.0339, 0.5703], ["Sc", 0.1524, 0.3992, 0.9124], ["O", 0.7154, 0.5323, 0.8288], ["O", 0.4357, 0.3837, 0.8287], ["O", 0.2738, 0.0411, 0.5555], ["O", 0.2167, 0.656, 0.66], ["Sc", 0.344, 0.0584, 0.624], ["Sc", 0.8546, 0.0653, 0.6976], ["O", 0.2902, 0.7027, 0.573], ["Sc", 0.112, 0.1217, 0.8977], ["Sn", 0.6201, 0.3732, 0.8177], ["O", 0.0583, 0.2338, 0.7092], ["Sc", 0.5645, 0.0222, 0.8037], ["Sn", 0.7834, 0.1343, 0.8898], ["O", 0.6269, 0.7165, 0.8719], ["Sc", 0.3141, 0.2198, 0.8203], ["O", 0.8497, 0.7441, 0.7597], ["Sn", 0.5841, 0.6019, 0.5709], ["Sn", 0.2184, 0.8666, 0.5552], ["O", 0.0826, 0.2526, 0.8379], ["Sn", 0.0241, 0.1919, 0.7764], ["Sn", 0.5929, 0.2375, 0.7279], ["O", 0.4176, 0.5606, 0.7377], ["O", 0.6712, 0.2367, 0.4949], ["O", 0.3959, 0.8372, 0.6982], ["Sc", 0.5628, 0.9234, 0.6873], ["Sc", 0.3735, 0.728, 0.6352], ["O", 0.7078, 0.9768, 0.8463], ["O", 0.9156, 0.7266, 0.6542], ["O", 0.2232, 0.4743, 0.8547], ["O", 0.1988, 0.1257, 0.7702], ["O", 0.0223, 0.6325, 0.5839], ["O", 0.5282, 0.3361, 0.6741], ["Sn", 0.5608, 0.5145, 0.6966], ["Sc", 0.2466, 0.8645, 0.8333], ["O", 0.2842, 0.4402, 0.9562], ["O", 0.7648, 0.5372, 0.6846], ["O", 0.8677, 0.3758, 0.47], ["Sc", 0.8855, 0.4008, 0.7117], ["O", 0.7759, 0.2313, 0.7052], ["Sc", 0.9066, 0.9387, 0.8238], ["O", 0.7691, 0.6305, 0.5863], ["O", 0.4138, 0.2421, 0.7556], ["O", 0.5983, 0.7072, 0.7014], ["O", 0.2268, 0.0436, 0.9496], ["O", 0.3618, 0.9133, 0.7814], ["O", 0.0205, 0.6153, 0.8139], ["O", 0.2029, 0.3987, 0.7698], ["O", 0.1321, 0.6066, 0.9846], ["O", 0.3669, 0.8766, 0.4718], ["O", 0.541, 0.7735, 0.5984], ["Sn", 0.2248, 0.2343, 0.555], ["Sn", 0.7807, 0.7296, 0.6978], ["Sc", 0.0463, 0.2385, 0.6372], ["O", 0.0941, 0.8497, 0.7099], ["O", 0.6357, 0.1296, 0.9968], ["O", 0.9683, 0.9878, 0.5052], ["Sn", 0.2581, 0.2475, 0.7202], ["O", 0.2295, 0.6745, 0.7626], ["Sc", 0.4409, 0.7477, 0.7604], ["O", 0.0585, 0.2589, 0.944], ["O", 0.7519, 0.9118, 0.6869], ["O", 0.9461, 0.3895, 0.6478], ["O", 0.6205, 0.6189, 0.4678], ["O", 0.0757, 0.8631, 0.8049], ["Sc", 0.3299, 0.5255, 0.8042], ["O", 0.6047, 0.8197, 0.7834], ["O", 0.1203, 0.1292, 0.4639], ["Sc", 0.4033, 0.7118, 0.8923], ["O", 0.6508, 0.2053, 0.794], ["O", 0.8686, 0.7751, 0.8522], ["O", 0.1802, 0.7571, 0.5007], ["O", 0.5485, 0.9731, 0.5178], ["Sc", 0.8804, 0.7621, 0.5576], ["O", 0.879, 0.3805, 0.9864], ["Sn", 0.0577, 0.44, 0.8214], ["O", 0.9548, 0.0486, 0.8723], ["Sn", 0.7273, 0.7131, 0.8154], ["O", 0.4558, 0.098, 0.4524], ["O", 0.4503, 0.9053, 0.8863], ["O", 0.2363, 0.2137, 0.6233], ["Sn", 0.0468, 0.7197, 0.7597], ["O", 0.9334, 0.3564, 0.7783], ["O", 0.8622, 0.1505, 0.9599], ["Sc", 0.093, 0.7845, 0.6456], ["O", 0.2873, 0.2673, 0.4936], ["O", 0.5253, 0.0114, 0.6299], ["O", 0.5774, 0.0516, 0.7329], ["O", 0.2327, 0.0335, 0.8598], ["O", 0.3053, 0.0858, 0.6896], ["O", 0.9795, 0.7459, 0.9436], ["Sc", 0.491, 0.2548, 0.5074], ["O", 0.4672, 0.221, 0.9466], ["Sc", 0.0276, 0.685, 0.8823], ["Sc", 0.6274, 0.8735, 0.9031], ["O", 0.0573, 0.5169, 0.4966], ["O", 0.6352, 0.4168, 0.7503], ["O", 0.467, 0.5493, 0.6371], ["O", 0.456, 0.126, 0.844], ["O", 0.4781, 0.4278, 0.4902], ["O", 0.7963, 0.7547, 0.5005], ["O", 0.5374, 0.7558, 0.9494], ["O", 0.4221, 0.2501, 0.5708], ["O", 0.2123, 0.7459, 0.8834], ["Sc", 0.8983, 0.556, 0.6247], ["O", 0.2681, 0.3893, 0.6788], ["O", 0.0072, 0.4941, 0.8871], ["O", 0.9433, 0.0867, 0.64], ["O", 0.6201, 0.3662, 0.8847], ["O", 0.0463, 0.1997, 0.5684], ["O", 0.023, 0.5621, 0.7198], ["Sc", 0.6134, 0.9306, 0.5773], ["O", 0.2765, 0.2524, 0.8902], ["O", 0.2356, 0.4207, 0.5742], ["O", 0.7954, 0.9226, 0.5767], ["O", 0.0451, 0.875, 0.5812], ["O", 0.3756, 0.8873, 0.9869], ["O", 0.3999, 0.6882, 0.8252], ["Sc", 0.2118, 0.5426, 0.7122], ["Sc", 0.4317, 0.3677, 0.9029], ["Sc", 0.649, 0.5471, 0.9006], ["O", 0.7242, 0.5482, 0.9581], ["Sc", 0.2563, 0.944, 0.7275], ["O", 0.9126, 0.0524, 0.7656], ["Sc", 0.372, 0.3765, 0.6223], ["Sc", 0.1622, 0.5738, 0.5466]]}, "definitions": "The barrier for holes is the channel's valence edge less the insulator's, and that for electrons is the insulator's conduction edge less the channel's. By our own rule, the glass's valence edge passes over one filled level for every 20 anions, which in oxides usually puts it 0.2 to 0.7 eV under the highest, and with nitrogen can put it further. Its conduction edge passes over up to as many empty levels that are spread over fewer than ten atoms.", "notes_on_the_results": {"why_null": "Most of this design's stacks have no gap, so charge can cross their interfaces and pin the line-up. The mean barriers are left null, as are those of each stack with no gap."}, "run_times": ["r²SCAN and HSE06 on the channel's crystal in our DFT code (8 atoms): 26 s on 16 vCPUs (Intel Xeon).", "melt, quench and vibrations of the glass with PET-MAD, 6 runs (106 atoms): 1,028 to 3,098 s each on 4 vCPUs (AMD EPYC, Intel Xeon).", "r²SCAN relaxation of the glass in our DFT code, 6 runs (106 atoms): 94 to 472 s each on 16 vCPUs (AMD EPYC, Intel Xeon).", "levels of the glass in our DFT code, once with HSE06 and twice with dielectric-dependent PBE0, 6 runs (106 atoms): 275 to 382 s each on 16 vCPUs (AMD EPYC).", "melt and quench of the insulator on the channel with PET-MAD, 10 runs (218 atoms): 755 to 2,742 s each on 16 vCPUs (AMD EPYC, Intel Xeon).", "r²SCAN relaxation of the stack in our DFT code, 10 runs (218 atoms): 132 to 396 s each on 16 vCPUs (AMD EPYC, Intel Xeon)."]}